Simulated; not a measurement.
{"formula": "Cs2Sn(NH2)6", "space_group": "P-3", "property": "point defect", "of": {"defect": "N vacancy"}, "method": {"name": "DD-RSH-CAM supercell at one k-point, with the atoms held where r²SCAN+rVV10 left them after a search in PBEsol, and corrected for its size", "program": "VASP 6.6.1, with our DFT code for the band gap and the permittivities, and pydefect 0.10.1 for the correction", "known_error": "Seven anion vacancies' levels were 0.2 eV from measured ones on average."}, "notes": ["Charges from +3 to −1 were calculated, in a supercell of 126 atoms whose images lie 11.9 Å apart. There, at one mean-value k-point, away from Γ, VASP relaxed 13 defect structures with PBEsol, and then, with r²SCAN+rVV10, the best at each charge that the defect held. A relaxation stops, often at its first step in the second functional, once it is predicted to gain under 4 meV more in the first or 8 meV in the second, and that gain is counted. One that runs out of steps may have up to 50 meV left. The size correction (after Kumagai and Oba) uses a static permittivity of 5.7 to 6.5 by axis.", "Only the nearest neighbours are listed, so longer bonds may be left out.", "The remaining notes are on the crystal's structure and ground state.", "The gap in r²SCAN+rVV10 is typically 20 to 30% too narrow, by our tests."], "caution": "Some of these results are doubtful; see the notes after them.", "structure": {"cell": {"a": 6.869, "c": 5.554}, "sites": [["Cs", "2d", "1/3", "2/3", 0.2402], ["Sn", "1a", 0, 0, 0], ["N", "6g", 0.1071, 0.3028, 0.7824], ["H", "6g", 0.0682, 0.2584, 0.6064], ["H", "6g", 0.1269, 0.7226, 0.7853]], "relaxed_in": "r²SCAN+rVV10", "starting_structure": "a calculated one from the Materials Project"}, "values": {"host_band_gap_eV": 5.96, "stable_charges": [1, 0, -1], "transition_levels": [{"charges": "+1/0", "above_valence_band_eV": 4.52, "below_conduction_band_eV": 1.45}, {"charges": "0/-1", "above_valence_band_eV": 4.69, "below_conduction_band_eV": 1.28}]}, "ground_state": {"method": "r²SCAN+rVV10", "program": "our DFT code", "energy_above_hull_meV_per_atom": 0, "magnetic_order": "none"}, "notes_on_the_results": {"notes": ["VASP then ran DD-RSH-CAM on three of the defect's structures and on the perfect cell, with the atoms held. Those are the states that were stable in r²SCAN or might become so, and the hybrid hasn't tested any other charge. The valence-band top is the perfect cell's highest level, moved by r²SCAN's step from its k-point to the true top, and the gap of 6.0 eV is DD-RSH-CAM's by our DFT code. These values leave out spin–orbit coupling, which narrows the ground state's gap by 0.03 eV. DD-RSH-CAM's share of exact exchange falls from 100% at short range to 32% at long range, which is the inverse of the crystal's electronic permittivity, and is half way between at 0.4 Å.", "As the Fermi level rises through the gap, the defect's charge goes from +1 to 0, then −1. (+1/0) lies 4.52 eV above the valence-band top and 1.45 eV below the conduction-band bottom. (0/−1) lies 4.69 eV above the valence-band top and 1.28 eV below the conduction-band bottom.", "Counting from the valence-band top, the study from r²SCAN+rVV10's energies, in HSE06's gap of 4.2 eV, has (+1/0) at 3.10 eV; (0/−1) at 3.34 eV. That puts (+1/0) 1.15 eV and (0/−1) 0.90 eV below HSE06's conduction-band bottom.", "At a charge of +1, its 2 nearest H (at first 1.02 Å away) move by up to 0.5 Å inwards. At a charge of 0, with one unpaired electron and 58% of the atoms' spin on one Sn and one N, one H atom nearby moves 1.3 Å, into the empty site, and then has 1 H at 0.76 Å, while one other H atom moves 0.8 Å away from the site. At a charge of −1, one H atom nearby moves 1.4 Å, and then has 1 H at 0.77 Å, while one other H atom moves 1.1 Å.", "At a charge of −1, DD-RSH-CAM leaves a force of 0.7 eV/Å, net of any in the perfect cell, on an atom, so that state might gain up to some tenths of an eV by relaxing.", "The charge 0 is stable by only 0.09 eV, which is within this method's error, so it may not be stable at all."]}, "run_times": {"this_property": ["Our DFT code, r²SCAN DFPT permittivity and Born charges with their ground state (21 atoms, 4×4×4 k-mesh, further k-points of its own for the field's response): 15 s on 16 vCPUs (AMD EPYC).", "Our DFT code, RPA@r²SCAN dielectric matrix at one q-point with its ground state (21 atoms, 3 k-points, 947 empty bands, 150 eV screening cutoff): 15 s on 16 vCPUs (Intel Xeon).", "Our DFT code, DD-RSH-CAM single point (21 atoms, 36 k-points): 29 s on 16 vCPUs (Intel Xeon).", "Our DFT code, r²SCAN single point (21 atoms, 4×4×4 k-mesh): 10 s on 4 vCPUs (AMD EPYC).", "Our DFT code, r²SCAN single point (21 atoms, 180 k-points): 7 s on 16 vCPUs (AMD EPYC).", "Our DFT code, r²SCAN single point with band energies (21 atoms, 4×4×4 k-mesh, bands at 62 k-points): 8 s on 16 vCPUs (AMD EPYC).", "Our DFT code, r²SCAN single point with band energies (21 atoms, 4×4×4 k-mesh, bands at 3 k-points): 8 s on 4 vCPUs (AMD EPYC).", "Our DFT code, HSE06 single point (21 atoms, 36 k-points): 24 s on 16 vCPUs (AMD EPYC).", "Our DFT code, r²SCAN single point with band energies (21 atoms, 96 k-points, bands at 4 k-points): 12 s on 4 vCPUs (Intel Xeon).", "Our DFT code, r²SCAN DFPT Γ-point phonons, permittivity and Born charges with their ground state (21 atoms, 4×4×4 k-mesh, further k-points of its own for the field's response): 22 s on 16 vCPUs (AMD EPYC).", "pydefect, finite-size charge corrections, 15 runs: 2 to 3 s each on 4 vCPUs, summing to 33 s.", "Its runs, timed or not, include those on the perfect crystal, and the semilocal search for the defect's structures."]}}